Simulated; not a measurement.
{"title": "the first reaction of Cl₂ near the Si–Ge back bond of (*Ge)₂(*GeCl)SiCl, on Si₀.₅Ge₀.₅(100)-(2×1), with one Cl on each dimer atom, at site 4", "sort": "an etchant's first reaction at a bond", "process": "chemical etching, by neutral molecules or atoms in a vacuum, with no ions, light or solvent", "equation": "the surface + Cl₂(g) → Cl (held as an anion, with a Bader charge of -0.5, near the surface but with no covalent bond to it) + Cl (on a further Ge54 and a further Si55), with the surface's Ge54–Si55 parted", "notation": "A star marks an atom that is bound to the rest of the solid, a dot a dangling bond, and (g) one molecule or atom in the gas.", "surface": "Si₀.₅Ge₀.₅(100)-(2×1), with one Cl on each dimer atom.", "molecules": ["Cl₂, chlorine"], "method": {"slab": "The slab was cut from the bulk crystal, with 7 atomic layers and an H-capped back. The lowest 2 layers and their H are held. For this record DFT relaxed all but the 32 held atoms of the slab's 80 (Ge₂₈Si₂₈H₁₆Cl₈), in a periodic cell of 11.07 by 11.07 Å at 90° (1.22 nm²) that is 27.5 Å high. The cell's sides and the held atoms' places were set beforehand, with our DFT code, another plane-wave PAW code.", "dft": "Plane-wave PAW DFT in VASP 6.6.1, with a cutoff of 500 eV, a 2×2 mesh of k-points shifted from Γ by 0.5 and 0.5 of a step, Gaussian smearing of 0.01 eV and a dipole correction. Each gas is one molecule in a box, at the same cutoff. The PAW datasets are VASP's Cl_h, Ge_GW, Ge_d, H_GW and Si, whose projectors are applied in real space on slabs. Of an element's two, the one with the d shell as valence is for its atoms in the bonds that the search named, those that leave, those bound to N, O or F before the step, and a gas's. Structures were converged on r²SCAN+rVV10's own forces, to 0.03 eV/Å unless a doubt says otherwise, by our optimiser, in which a learned potential only chooses the next point. Each energy is then a single point from a fresh start, with its total moment held at a whole number. Where a closed shell on a slab had orbitals that polarise easily, or a narrow gap, a start with opposed moments was tried too, and a triplet if that won, if the gap was narrow or, in r²SCAN+rVV10, if one atom had filled and empty levels close together. A molecule with a small gap was tried at other total moments. Other methods began from r²SCAN+rVV10's moments, and on a slab kept an open shell's total. The lowest state is given, and that search can miss a lower one. The values in HSE06-D3(BJ), rev-vdW-DF2 and RPBE are such single points on r²SCAN+rVV10's structures, and not those methods' own minima or saddles. RPBE has no dispersion term, so can put a state that dispersion binds, as it does a large adsorbed molecule, far too high. Short launches in RPBE start each run, seed its spins, and print the charges of r²SCAN+rVV10's orbitals, which they then hold still. Their energies and forces, of which VASP can warn, aren't used. HSE06's exact exchange is on VASP's coarser grid (PRECFOCK = Fast), which by an estimate puts about 1% of such cases off by 0.02 to 0.05 eV, or over 10% of a small value.", "search": "Paths were searched with the potential PET-MAD (PET-MAD-S 1.6, learned from r²SCAN without spin), with D3(BJ) added. From 5 choices of reacting atoms it relaxed 113 poses with the bonds half made, tried to climb from 17 of them to saddles, and drove the bonds from 10 other starts, and found 13 paths, repeats included. The choices were of these sorts: end on; side on. 4 of the lowest paths were then tried in DFT. The record gives one that runs downhill from the gas if there is one, and otherwise the lowest, preferring those without side reactions. Each saddle has a negative curvature in DFT, and was followed down on both sides. A lower path, or another reaction altogether, may exist. Any barrier between the gas and the path's start wasn't searched for in DFT. Beside those counts, a second search from 34 new starts, with another learned potential, offered DFT no further path. Paths that begin after some other reaction were refused.", "zero_point_terms": "They are harmonic, from the vibrations of 10 atoms at and around the reacting bonds, with all the others held. DFT's are from central differences of 0.03 Å, which soften the turning of an X–H, so that a free H₂'s or HF's reads up to about 200i cm⁻¹. "}, "known_errors": ["Where 17 saddles from the same search were set against experiments, mostly for small molecules on silicon and metals, r²SCAN+rVV10's energy from the gas was off by 0.38 eV on average (70% of their mean size), and too low in 16. Against seven measured activation energies of eliminations from silanes, halodisilanes and germanes in the gas, r²SCAN+rVV10 with zero-point terms was off by 0.18 eV on average (8%), and missed our mark on the changes between like reactions (0.28 eV off, or about 100% of their mean size). On those molecules ωB97M-V (7%) and CCSD(T) (5%) met our marks. The highest step of one atom's removal didn't predict the measured activation energies of eight whole etches of Si and SiO₂, and missed our mark. Three of those, all by halogens or their atoms, had a stage for which no path to a stable product was found, and the other five were off by 0.8 eV on average (about 80%). These checks, and any counts of repeated searches, are from calculations in our DFT code, another code. The quickest 26 of 28 steps that were searched afresh in both codes had the same sort of outcome, though in one a search found only a part of the path. Their r²SCAN+rVV10 barriers and other energies differed by a mean 0.018 eV (under 2%), and by at most 0.05 eV but for two reaction energies (0.13 and 0.28 eV), whose searches probably found different products. The other 2 weren't compared.", "In a random 44 steps with a whole barrier, a harder search from another seed moved that by a mean 0.04 eV (3%), and lowered no highest saddle by over 0.05 eV, but in two it found only a barrier 0.3 or 0.5 eV (5 or 48%) higher. Of eight with a partial or stray path, it lowered one by 1.05 eV (75% of those barriers' mean). Of 11 with no barrier, it gave a saddle in one. ", "Energies are electronic ones, extrapolated to no smearing, with no zero-point, thermal or entropy terms and no spin–orbit coupling. They hold for this slab and coverage, and the slab's size wasn't varied for this case.", "Only this bond was searched, so the etchant may react more easily at another. "], "doubts": ["The alloy is one random arrangement, with each layer half Ge and every dimer Si–Ge, whereas Ge gathers at a real face.", "Some of these results are doubtful; see the notes after them."], "reacting_bonds": {"mechanism_searched": "A search for the cleavage of just this bond found no path from the whole etchant and surface. So this one asked only for one Cl–Cl bond's parting beside it, and the equation tells what followed.", "how_the_search_began": "side on", "bonds_to_break": ["Cl81–Cl82"], "pairs_that_the_search_drew_together": ["Si53–Cl81", "Ge46–Cl82"], "bonds_free_to_break_or_stay": ["Si53–Ge46"]}, "outcome": "One saddle was found on the path.", "values": [{"quantity": "barrier", "definition": "The energy of the saddle less that of the path's start.", "eV": {"r²SCAN+rVV10": 0.54, "HSE06-D3(BJ)": 0.69, "rev-vdW-DF2": 0.41, "RPBE": 1.04}, "agreement": "The slab's 3 methods with dispersion span 0.28 eV, or 52% of r²SCAN+rVV10's value.", "zero_point_term_to_add_eV": {"r²SCAN+rVV10": 0.0}}, {"quantity": "saddle's energy from the gas", "definition": "The energy of the saddle less that of the reactants apart. It's negative where the saddle lies below the gas's level.", "eV": {"r²SCAN+rVV10": 0.33, "HSE06-D3(BJ)": 0.48, "rev-vdW-DF2": 0.2, "RPBE": 1.13}, "agreement": "The slab's 3 methods with dispersion agree on the sign, and span 0.28 eV, or 85% of r²SCAN+rVV10's value. RPBE, without dispersion, has the same sign as r²SCAN+rVV10.", "zero_point_term_to_add_eV": {"r²SCAN+rVV10": 0.01}}, {"quantity": "reverse barrier", "definition": "The energy of the saddle less that of the path's end.", "eV": {"r²SCAN+rVV10": 0.66, "HSE06-D3(BJ)": 0.54, "rev-vdW-DF2": 0.54, "RPBE": 0.43}, "agreement": "The slab's 3 methods with dispersion span 0.12 eV, or 18% of r²SCAN+rVV10's value.", "zero_point_term_to_add_eV": {"r²SCAN+rVV10": -0.01}}, {"quantity": "largest rise", "definition": "Each method's own largest rise from one state to a later one, between the reactants and the products, among the states that it calculated. In r²SCAN+rVV10 it's from the path's start to the saddle.", "eV": {"r²SCAN+rVV10": 0.54, "HSE06-D3(BJ)": 0.69, "rev-vdW-DF2": 0.41, "RPBE": 1.13}, "agreement": "The slab's 3 methods with dispersion span 0.28 eV, or 52% of r²SCAN+rVV10's value.", "zero_point_term_to_add_eV": {"r²SCAN+rVV10": 0.0}}, {"quantity": "adsorption energy", "definition": "The energy of the path's start less that of the reactants apart. It's negative where the gas binds, before it reacts. Only places near the reacting sites were searched.", "eV": {"r²SCAN+rVV10": -0.21, "HSE06-D3(BJ)": -0.21, "rev-vdW-DF2": -0.22, "RPBE": 0.1}, "agreement": "The slab's 3 methods with dispersion agree on the sign, and span 0.01 eV, or 5% of r²SCAN+rVV10's value. RPBE, without dispersion, has the opposite sign to r²SCAN+rVV10.", "zero_point_term_to_add_eV": {"r²SCAN+rVV10": 0.01}}, {"quantity": "reaction energy", "definition": "The energy of the path's end less that of the reactants apart. It's negative where the step releases energy. The product is the minimum in which this path ends, and may not be the lowest.", "eV": {"r²SCAN+rVV10": -0.32, "HSE06-D3(BJ)": -0.05, "rev-vdW-DF2": -0.35, "RPBE": 0.7}, "agreement": "The slab's 3 methods with dispersion agree on the sign, and span 0.30 eV, or 94% of r²SCAN+rVV10's value. RPBE, without dispersion, has the opposite sign to r²SCAN+rVV10.", "zero_point_term_to_add_eV": {"r²SCAN+rVV10": 0.02}}], "rate_constants": {"about": "log₁₀ of rates in s⁻¹ over one saddle at one site, by harmonic transition-state theory. Each takes its method's energies, and r²SCAN+rVV10's quantum vibrations of the atoms that the zero-point terms cover, with those under 50 cm⁻¹ raised to that. The spread is that of the methods with dispersion. It isn't the whole error, since tunnelling, other paths, anharmonic motion and the other atoms' entropy are left out. None is given where a barrier is too low for the theory, or from a molecule that the method binds by under 3kT. They haven't been checked against measurements, and aren't rates of growth or etching.", "tables": [{"of": "From the gas over the saddle. It's for a free site and an ideal gas at 1 Torr, and holds while adsorbed molecules mostly desorb again. None is given where they would mostly fill the site.", "rates": [{"celsius": 25, "log10_per_second": {"r²SCAN+rVV10": -4.0, "HSE06-D3(BJ)": -6.6, "rev-vdW-DF2": -1.7, "RPBE": -17.6}, "spread_in_decades": 4.9}, {"celsius": 250, "log10_per_second": {"r²SCAN+rVV10": -1.3, "HSE06-D3(BJ)": -2.7, "rev-vdW-DF2": 0.0, "RPBE": -9.0}, "spread_in_decades": 2.7}, {"celsius": 600, "log10_per_second": {"r²SCAN+rVV10": 0.3, "HSE06-D3(BJ)": -0.6, "rev-vdW-DF2": 1.1, "RPBE": -4.3}, "spread_in_decades": 1.7}]}, {"of": "From the path's start over the saddle. The molecule can desorb instead, so this doesn't rank gases by how readily they react.", "rates": [{"celsius": 25, "log10_per_second": {"r²SCAN+rVV10": 2.5, "HSE06-D3(BJ)": 0.0, "rev-vdW-DF2": 4.7, "RPBE": null}, "spread_in_decades": 4.7}, {"celsius": 250, "log10_per_second": {"r²SCAN+rVV10": 6.4, "HSE06-D3(BJ)": 5.0, "rev-vdW-DF2": 7.7, "RPBE": null}, "spread_in_decades": 2.7}]}, {"of": "Backwards from the path's end over the saddle. ", "rates": [{"celsius": 25, "log10_per_second": {"r²SCAN+rVV10": 1.7, "HSE06-D3(BJ)": 3.7, "rev-vdW-DF2": 3.5, "RPBE": 5.5}, "spread_in_decades": 2.0}, {"celsius": 250, "log10_per_second": {"r²SCAN+rVV10": 6.4, "HSE06-D3(BJ)": 7.5, "rev-vdW-DF2": 7.5, "RPBE": 8.6}, "spread_in_decades": 1.1}, {"celsius": 600, "log10_per_second": {"r²SCAN+rVV10": 8.9, "HSE06-D3(BJ)": 9.6, "rev-vdW-DF2": 9.6, "RPBE": 10.2}, "spread_in_decades": 0.7}]}]}, "states": {"about": "All of these are r²SCAN+rVV10's, unless a key names another method. An atom's number is its place in the cell, and a bonded neighbour is any atom within about 1.3 times the sum of the covalent radii, which at a saddle can be a mere contact. Energies count from the surface before the step, with any arriving gas far away. An imaginary wavenumber is from DFT's curvature along a direction that the optimiser's model gave, so its size is roughly a lower limit. A slab's gap and edges are those of the whole thin slab at its k-points, surface states and underside included, so they aren't the material's own. Those points omit Γ, so they can overstate even the slab's gap, and serve only to compare states. Where a molecule has no bound empty level, its LUMO is a state of its box. The dipole is the whole cell's, and is positive where its positive end is on top. Bader's charges are left out where their basins were doubtful, and on a slab with covalent bonds between like atoms, where their signs can mislead. Hirshfeld's are on another scale, and are usually several times smaller. ", "in_order": [{"state": "the surface before the step", "is": "a minimum", "lengths_Å": {"Si53–Ge46": 2.38}, "bonded_neighbours_Å": {"Ge46": "Si53 2.38, Ge54 2.44, Ge38 2.44, Ge33 2.45", "Si53": "Cl77 2.04, Ge46 2.38, Ge45 2.39, Ge50 2.46"}, "hirshfeld_charges_e": {"Ge46": -0.01, "Si53": 0.11}, "gap_eV": {"r²SCAN+rVV10": 1.48, "HSE06-D3(BJ)": 1.89}, "band_edges_from_the_vacuum_eV": {"r²SCAN+rVV10": {"highest_filled": -6.31, "lowest_empty": -4.82}, "HSE06-D3(BJ)": {"highest_filled": -6.6, "lowest_empty": -4.71}}, "dipole_e_Å": -0.9}, {"state": "the arriving gas", "is": "a molecule of Cl₂", "lengths_Å": {"Cl81–Cl82": 1.99}, "bonded_neighbours_Å": {"Cl81": "Cl82 1.99", "Cl82": "Cl81 1.99"}, "hirshfeld_charges_e": {"Cl81": 0.0, "Cl82": 0.0}, "homo_lumo_gap_eV": {"r²SCAN+rVV10": 3.5, "HSE06-D3(BJ)": 4.8}}, {"state": "the path's start", "is": "a minimum", "energy_eV": -0.21, "lengths_Å": {"Cl81–Cl82": 2.0, "Si53–Cl81": 5.76, "Ge46–Cl82": 5.53, "Si53–Ge46": 2.38}, "bonded_neighbours_Å": {"Ge46": "Si53 2.38, Ge54 2.44, Ge38 2.45, Ge33 2.45", "Si53": "Cl77 2.04, Ge46 2.38, Ge45 2.39, Ge50 2.46", "Cl81": "Cl82 2.00", "Cl82": "Cl81 2.00"}, "hirshfeld_charges_e": {"Ge46": -0.01, "Si53": 0.11, "Cl81": -0.01, "Cl82": -0.01}, "gap_eV": {"r²SCAN+rVV10": 1.48, "HSE06-D3(BJ)": 1.89}, "dipole_e_Å": -0.97}, {"state": "the saddle", "is": "a saddle", "energy_eV": 0.33, "lengths_Å": {"Cl81–Cl82": 2.1, "Si53–Cl81": 4.65, "Ge46–Cl82": 3.92, "Si53–Ge46": 2.38}, "bonded_neighbours_Å": {"Ge46": "Si53 2.38, Ge38 2.44, Ge54 2.45, Ge33 2.46", "Si53": "Cl77 2.04, Ge46 2.38, Ge45 2.39, Ge50 2.48", "Cl81": "Cl82 2.10", "Cl82": "Cl81 2.10"}, "hirshfeld_charges_e": {"Ge46": -0.01, "Si53": 0.11, "Cl81": -0.06, "Cl82": 0.03}, "gap_eV": {"r²SCAN+rVV10": 1.22, "HSE06-D3(BJ)": 1.71}, "dipole_e_Å": -0.95}, {"state": "the path's end", "is": "a minimum", "energy_eV": -0.32, "lengths_Å": {"Cl81–Cl82": 2.56, "Si53–Cl81": 5.97, "Ge46–Cl82": 4.05, "Si53–Ge46": 2.38}, "bonded_neighbours_Å": {"Ge46": "Si53 2.38, Ge54 2.42, Ge38 2.42, Ge33 2.44", "Si53": "Cl77 2.04, Ge46 2.38, Ge45 2.39, Ge50 2.46", "Cl81": "none", "Cl82": "Si55 2.17, Ge54 2.44"}, "hirshfeld_charges_e": {"Ge46": -0.02, "Si53": 0.12, "Cl81": -0.39, "Cl82": 0.09}, "gap_eV": {"r²SCAN+rVV10": 1.18, "HSE06-D3(BJ)": 1.53}, "dipole_e_Å": -1.53, "other_bonds_since_the_reactants": "Ge54–Cl82 and Si55–Cl82 formed, and Ge54–Si55 parted"}]}, "structures": {"about": "Positions in Å of the reacting groups and the atoms that hold them, with the vacuum along +z. The minima and saddles are r²SCAN+rVV10's. The slab is periodic in its plane, so two bonded atoms may be printed a cell apart.", "the path's start": "Ge33 2.73 5.49 12.60; Ge38 -0.01 8.32 12.38; Ge45 -1.41 4.22 13.86; Ge46 1.30 6.96 13.93; Ge50 -2.25 7.77 15.11; Si53 -0.51 6.02 15.15; Ge54 2.24 8.89 15.10; Si55 0.47 10.62 15.09; Cl77 -0.05 5.47 17.06; Cl81 -1.06 8.13 20.49; Cl82 0.48 8.33 19.22", "the saddle": "Ge33 2.72 5.49 12.61; Ge38 -0.01 8.33 12.39; Ge45 -1.41 4.22 13.88; Ge46 1.27 6.96 13.95; Ge50 -2.29 7.77 15.11; Si53 -0.53 6.02 15.19; Ge54 2.34 8.81 15.14; Si55 0.38 10.72 15.14; Cl77 -0.06 5.42 17.08; Cl81 -0.16 8.42 19.15; Cl82 0.49 8.95 17.23", "the path's end": "Ge33 2.73 5.46 12.58; Ge38 -0.01 8.34 12.35; Ge45 -1.41 4.22 13.91; Ge46 1.24 6.92 13.85; Ge50 -2.25 7.78 15.14; Si53 -0.52 6.03 15.18; Ge54 2.54 8.57 15.04; Si55 0.11 10.98 15.09; Cl77 0.04 5.58 17.09; Cl81 0.19 10.73 18.80; Cl82 1.21 9.89 16.61"}, "notes_on_the_results": {"doubts": ["By the path's end, Ge54–Si55 parted too. The search didn't ask for that, and the energies include it."]}, "run_times": ["search for the step's paths with the learned potential PET-MAD and D3(BJ), 2 runs (82 atoms): 1,586 to 4,010 s each on 16 vCPUs (AMD EPYC).", "starts for a second search with the learned potential PET-MAD and D3(BJ), 2 runs (82 atoms): 250 to 255 s each on 8 vCPUs (AMD EPYC).", "searches for saddles and their ends with a learned potential, and not DFT, 2 runs (82 atoms): 101 to 143 s each on one shared H100.", "search for the lowest product with the learned potential PET-MAD and D3(BJ) (82 atoms): 226 s on 16 vCPUs (AMD EPYC).", "r²SCAN+rVV10 relaxation in VASP, with the learned potential PET-MAD choosing the steps, 8 runs (80 to 82 atoms): 271 to 1,175 s each on 32 vCPUs (AMD EPYC, Intel Xeon).", "r²SCAN+rVV10 single point in VASP, after a rough start in RPBE, 11 runs (80 to 82 atoms): 259 to 5,931 s each on 32 vCPUs (AMD EPYC, Intel Xeon).", "r²SCAN+rVV10 relaxation of a molecule in VASP, with the learned potential PET-MAD choosing the steps (2 atoms): 92 s on 8 vCPUs (AMD EPYC).", "r²SCAN+rVV10 single point of a molecule in VASP, after a rough start in RPBE (2 atoms): 130 s on 8 vCPUs (AMD EPYC).", "rev-vdW-DF2 single point of a molecule in VASP, after a rough start in RPBE (2 atoms): 137 s on 8 vCPUs (AMD EPYC).", "RPBE single point of a molecule in VASP, after a rough start in RPBE (2 atoms): 50 s on 8 vCPUs (AMD EPYC).", "HSE06-D3(BJ) single point of a molecule in VASP, after a rough start in RPBE (2 atoms): 31 s on 8 vCPUs (AMD EPYC).", "rev-vdW-DF2 single point in VASP, after a rough start in RPBE, 6 runs (80 to 82 atoms): 387 to 2,253 s each on 16 vCPUs (AMD EPYC, Intel Xeon).", "RPBE single point in VASP, after a rough start in RPBE, 6 runs (80 to 82 atoms): 250 to 1,095 s each on 16 vCPUs (AMD EPYC, Intel Xeon).", "HSE06-D3(BJ) single point in VASP, after a rough start in RPBE, 6 runs (80 to 82 atoms): 649 to 10,618 s each on 32 vCPUs (AMD EPYC, Intel Xeon).", "r²SCAN+rVV10 force constants by finite differences in VASP, 6 runs (80 to 82 atoms): 4,806 to 11,748 s each on 32 vCPUs (AMD EPYC, Intel Xeon).", "r²SCAN+rVV10 force constants by finite differences in VASP (2 atoms): 271 s on 8 vCPUs (AMD EPYC).", "r²SCAN+rVV10 search for saddles and their ends in VASP, with the learned potential PET-MAD choosing the steps (82 atoms): 27,352 s on 32 vCPUs (AMD EPYC).", "search for open lines to the bond with the learned potential PET-MAD and D3(BJ) (82 atoms): 417 s on 16 vCPUs (AMD EPYC).", "search for an intact product with the learned potential PET-MAD and D3(BJ) (82 atoms): 365 s on 16 vCPUs (AMD EPYC)."]}